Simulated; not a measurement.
{"formula": "Ni3Pt2Cu", "space_group": "C2/m", "property": "magnetic ground state among collinear orders", "method": {"name": "r²SCAN", "program": "dft", "known_error": "On metals of V to Ni other than oxides and halides in our tests, it told rightly whether a magnet has a net moment or is an antiferromagnet in 82 of 96, made strong magnets' net moments 14% too large on average, and gave moments to 13 of 22 that have no magnetic order. Its competing phases and elements may have used any of our builds. Put on one zero, their energies agreed within 0.13 meV per atom in nine of ten, but about one magnetic run in fifty ended in another state."}, "notes": ["The moments are spins alone, and a site's is that within a sphere whose radius is about 0.4 of its atom's shortest bond.", "A label such as Ni1 counts that element's sites, in the structure's order.", "The values with spin–orbit coupling rest on a further run, with no atom moved and the spins started along c. All the others leave it out.", "Moments that are too large can reverse the polarisation's sign, as they do in iron.", "In our tests r²SCAN made most magnetic metals' net moments too large, a few by over half. A weak moment can be several times too large, and even a large one may not be real."], "caution": "Some of these results are doubtful; see the notes after them.", "structure": {"cell": {"a": 13.281, "b": 3.651, "c": 7.448, "beta": 123.99}, "sites": [["Ni", "4i", 0.0796, 0, 0.4593], ["Ni", "4i", 0.2513, 0, 0.3796], ["Ni", "4i", 0.4191, 0, 0.3058], ["Pt", "4i", 0.2452, 0, 0.8625], ["Pt", "4i", 0.4173, 0, 0.7779], ["Cu", "4i", 0.0832, 0, 0.957]], "relaxed_in": "r²SCAN", "starting_structure": "a calculated one from the Alexandria database"}, "values": {"magnetic_order": "ferromagnetic", "kind_of_order_is_decided_in_this_method": true, "net_moment_μB_per_formula_unit": 3.03, "magnetisation_T": 0.47, "site_moments_μB": {"Ni1": 0.93, "Ni2": 0.81, "Ni3": 0.9, "Pt1": 0.3, "Pt2": 0.3}, "spin_polarisation_at_fermi_level_percent": -71, "with_spin_orbit": {"sizes_of_spin_moments_μB": {"Ni": {"from": 0.77, "to": 0.91}, "Pt": 0.28}, "net_spin_moment_μB_per_formula_unit": 2.91}, "without_it_on_the_same_k_points": {"sizes_of_spin_moments_μB": {"Ni": {"from": 0.81, "to": 0.93}, "Pt": 0.3}, "net_spin_moment_μB_per_formula_unit": 3.0}, "list_of_orders": [{"order": "parallel spins", "energy_meV_per_magnetic_atom": 0}, {"order": "spins opposed in none of the Ni3–Ni3 pairs at 2.46 Å, none of the Ni2–Ni2 pairs at 2.57 Å, all of the Pt1–Pt1 pairs at 2.69 Å and none of the Ni2–Pt1 pairs at 3.65 Å (0.2 μB on Pt)", "energy_meV_per_magnetic_atom": 20}, {"order": "spins opposed in none of the Ni3–Ni3 pairs at 2.46 Å, all of the Ni2–Ni2 pairs at 2.57 Å, none of the Pt1–Pt1 pairs at 2.69 Å and all of the Ni2–Pt1 pairs at 3.65 Å", "energy_meV_per_magnetic_atom": 31}, {"order": "spins opposed in all of the Ni3–Ni3 pairs at 2.46 Å and none of the Ni2–Ni2 pairs at 2.57 Å (0.4 to 0.9 μB on Ni and 0.1 μB on Pt)", "energy_meV_per_magnetic_atom": 64}]}, "ground_state": {"method": "r²SCAN", "program": "dft", "energy_above_hull_meV_per_atom": 45}, "notes_on_the_results": {"notes": ["By their coarse meshes of k-points, the list's energies can be several meV off.", "The polarisation is averaged over about 0.1 eV, and is negative since it favours the minority spin.", "This is the lowest state found from 35 collinear starts. The list's distances and energies, per Ni, are from rougher runs with fewer k-points, on the structure relaxed from parallel spins. With the two compared states relaxed and with the full k-points, the best other state lies 21 meV per Ni higher. The list leaves out further states, from +34 up."]}}